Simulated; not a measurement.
{"material": "amorphous SiO₂/largely crystalline HfO₂ with an oxide layer of 75% Tm and 25% Po", "family": "dipole layers between amorphous silica and largely crystalline hafnia", "design": {"dopant": "Po", "codopant": "Tm", "share": 75}, "added_cations_1e14_per_cm2": {"Po": 1.81, "Tm": 5.44}, "method": "Learned potentials made this structure. NEP89 quenched the two films, and PET-MAD relaxed them, and then, with every mass set to 25 u, melted the middle of the stack at 5000 K, held it at 3200 K for 4.5 ps, cooled it to 1400 K in 9 ps and then to 100 K, and relaxed it. r²SCAN in our DFT code at 500 eV (PAW, Γ point, dipole correction) then relaxed it for up to 12 steps, towards 0.12 eV/Å. Atoms tagged 0 stayed where the potentials put them, and those tagged 2 moved as one body. The undoped stacks' and crystalline oxides' values were calculated beforehand in our DFT code, with the same PAW files. A threshold shift is the vacuum step of a blank, which is the same stack with a layer of HfO₂, less this stack's. The learned potential is poor for open 4f shells, so it melted Lu in place of Tm, and only the DFT relaxation tells the two apart. There Tm is trivalent, with its 4f electrons held in the core, so their levels are left out of the gap.", "check_against_measurements": "This method missed its check: for six elements, differences between mean shifts were 0.32 V off, where 0.25 was allowed and predicting no change gives 0.44. That supports a large change's direction, and not its size. The other quantities are unchecked. No measured shift was compared for Po. No measured shift was compared for Tm.", "limits": "There is no silicon channel, gate metal or fixed charge, and the layer was put at the interface by hand. The potentials have no explicit long-range electrostatics. PET-MAD's energies favour large dipoles more than r²SCAN's do, so it probably exaggerates differences between layers. The slab's free faces can set its gap. The melt's height is fixed by an assumed volume for each oxide, which the added thickness mostly repeats.", "note": "This is one small glass. Its step scatters from glass to glass by 0.6 to 1.2 V, depending on the layer, so only the mean of many is a prediction. A state's shares are as our DFT code divides it among the atoms, and another division would give other shares.", "caution": "Some of these results are doubtful; see the notes after them.", "zero_of_the_shifts": "The blank only adds HfO₂ to HfO₂, which should shift nothing, yet its vacuum step lies 0.26 ± 0.05 V from that of the stack with no layer, for an unknown cause. So the zero of these shifts is unsure by about that much, and those from the blank were mostly more negative than the measured ones.", "threshold_shift_of_all_cells_V": {"mean": -0.529, "standard_error": 0.073, "cells": 125, "mean_from_the_stack_with_no_layer": -0.262}, "r2SCAN": {"vacuum_step_hafnia_less_silica_eV": -1.575, "slab_gap_eV": 3.221, "highest_filled_state_shares": {"O": 0.96, "Si": 0.03, "Hf": 0.0, "Tm": 0.01, "Po": 0.0}, "lowest_empty_state_shares": {"O": 0.48, "Si": 0.01, "Hf": 0.09, "Tm": 0.01, "Po": 0.41}, "threshold_shift_V": -0.247, "largest_force_left_eV_per_angstrom": 0.106, "dopants": {"Po": {"effective_coordination_number": 3.42, "oxygen_bond_angstrom": 2.08, "share_of_its_oxygens_on_Si": 0.43, "share_of_its_oxygens_on_Hf": 0.57}, "Tm": {"effective_coordination_number": 4.8, "oxygen_bond_angstrom": 2.167, "share_of_its_oxygens_on_Si": 0.61, "share_of_its_oxygens_on_Hf": 0.64}}, "Si_O_Si_bridges": 38, "oxygens_on_one_Si": 20, "O_O_bonds": 0}, "structure_from_the_learned_potentials": {"cell_angstrom": [10.5, 10.5, 29.0], "elements": "O O Si O O O O O O Si Si Si Si O O Si O Si O O O Si Si O O Si O O Si O O O O Si O Si Si O O Si O O O O O O O O Si O O O Si O O O O Si Si Si Si O Si Si O O O O O Si O O Hf O O Hf O Hf Hf O O O Hf Hf O O Hf O Hf O Hf O O O Hf O Hf O O O O O Hf O O O O O O O O O O O O O O O O Hf O O Hf Hf O O O Hf O O Hf Hf O O O Hf O O Hf Hf O Hf Hf Hf O O Tm O O Tm O O O O Tm Po O O Po Tm Tm Tm O O O", "tags": "110010010100100011101110111010101001111001101001011001010110000100111010212121212121211122222212111112212222111211112111111211222211222212212122111111111111111111111", "positions_angstrom": [[1.155, 9.415, 15.079], [4.299, 8.709, 9.732], [0.344, 5.976, 6.061], [9.718, 9.804, 5.25], [8.397, 7.188, 17.418], [4.152, 6.838, 7.748], [7.251, 0.693, 5.134], [10.067, 0.722, 12.518], [0.529, 8.757, 7.369], [6.286, 0.995, 10.731], [0.458, 9.596, 8.741], [3.5, 6.407, 6.321], [7.863, 4.235, 12.918], [6.832, 5.11, 6.611], [0.654, 3.058, 7.793], [5.507, 4.121, 6.48], [6.781, 10.436, 9.595], [9.102, 8.559, 11.121], [7.785, 5.6, 8.947], [6.113, 8.684, 7.754], [3.012, 2.257, 8.608], [4.305, 3.059, 9.224], [7.356, 5.935, 10.45], [4.323, 5.068, 5.864], [10.329, 8.065, 12.138], [2.924, 8.443, 10.584], [3.862, 4.33, 10.159], [5.189, 3.599, 7.988], [1.384, 2.038, 8.838], [5.562, 2.706, 5.608], [7.948, 4.736, 11.38], [8.28, 10.356, 7.338], [8.178, 9.584, 11.944], [6.818, 10.139, 8.021], [4.544, 0.043, 5.218], [4.874, 6.442, 16.737], [3.072, 2.176, 14.846], [1.208, 1.379, 18.247], [9.703, 9.207, 9.742], [5.759, 1.071, 5.771], [3.595, 9.379, 7.368], [8.059, 5.587, 13.859], [5.499, 0.294, 11.964], [9.48, 6.137, 6.991], [5.286, 2.106, 10.105], [8.721, 3.647, 7.342], [3.735, 7.748, 5.359], [1.722, 9.071, 9.668], [0.486, 8.895, 5.734], [1.237, 2.082, 10.42], [8.162, 7.281, 10.837], [1.92, 6.02, 6.539], [4.563, 8.34, 8.172], [7.684, 1.582, 11.373], [1.916, 9.595, 5.29], [4.204, 5.398, 12.641], [0.292, 7.362, 5.165], [4.225, 5.649, 11.055], [9.588, 3.262, 14.93], [8.717, 0.44, 5.866], [3.476, 9.358, 5.74], [0.119, 4.393, 5.583], [10.071, 3.192, 6.577], [8.495, 0.623, 12.45], [9.642, 1.796, 5.864], [0.574, 0.648, 8.365], [4.83, 5.371, 17.924], [2.676, 9.212, 12.015], [4.668, 2.114, 14.467], [8.234, 5.179, 7.478], [7.727, 0.794, 13.889], [5.866, 0.78, 7.367], [6.63, 5.906, 22.339], [8.315, 1.507, 18.515], [4.881, 7.02, 22.048], [5.676, 0.435, 13.932], [6.628, 4.533, 23.811], [4.927, 1.471, 19.544], [1.382, 3.243, 23.439], [5.991, 5.873, 15.688], [3.132, 4.534, 23.81], [6.644, 0.542, 20.293], [8.381, 8.493, 23.435], [1.413, 10.018, 19.581], [1.383, 9.748, 21.852], [3.493, 6.42, 15.878], [8.349, 3.243, 19.614], [10.258, 3.192, 20.036], [3.129, 5.906, 22.337], [3.13, 9.783, 23.811], [10.131, 0.66, 22.335], [10.13, 4.536, 23.812], [3.131, 2.093, 23.866], [6.631, 7.342, 23.864], [1.488, 6.396, 19.358], [1.382, 4.497, 21.855], [1.586, 2.872, 19.436], [8.297, 4.83, 18.45], [10.462, 4.584, 15.38], [2.302, 8.188, 19.644], [0.961, 6.759, 17.388], [8.379, 4.498, 21.856], [8.381, 3.242, 23.439], [1.543, 6.53, 14.365], [10.131, 2.094, 23.863], [3.13, 7.342, 23.862], [4.881, 1.771, 22.049], [10.131, 7.345, 23.863], [6.364, 0.046, 15.857], [10.161, 6.149, 20.169], [5.124, 1.61, 17.672], [8.379, 9.747, 21.851], [5.054, 7.929, 17.416], [10.174, 0.37, 20.27], [1.258, 9.44, 17.642], [7.08, 8.505, 19.494], [8.38, 7.022, 22.048], [2.901, 0.758, 20.211], [6.284, 3.13, 19.851], [0.893, 0.459, 16.33], [6.555, 5.997, 20.206], [3.229, 5.785, 20.224], [10.087, 8.292, 16.938], [6.63, 0.657, 22.338], [4.321, 9.576, 14.588], [2.182, 1.807, 13.592], [10.13, 9.786, 23.805], [1.382, 8.493, 23.435], [4.88, 9.744, 21.854], [1.382, 1.774, 22.048], [4.938, 4.636, 19.74], [8.39, 10.199, 19.637], [4.882, 4.495, 21.853], [6.631, 2.092, 23.865], [6.631, 9.784, 23.81], [4.881, 8.49, 23.437], [3.632, 3.114, 19.703], [8.38, 1.773, 22.047], [3.13, 0.657, 22.339], [1.776, 5.294, 16.16], [1.38, 7.022, 22.046], [8.358, 6.755, 19.36], [10.13, 5.908, 22.339], [4.882, 3.242, 23.437], [9.499, 7.268, 15.172], [9.409, 10.155, 16.698], [8.09, 5.562, 16.108], [9.228, 3.379, 13.336], [2.924, 3.748, 15.324], [4.917, 4.466, 14.287], [10.219, 1.882, 15.441], [8.202, 3.369, 15.802], [3.063, 6.822, 10.823], [5.75, 6.122, 10.608], [8.02, 1.207, 16.308], [5.016, 8.188, 19.62], [6.492, 3.568, 13.314], [9.628, 8.572, 19.067], [10.16, 6.416, 13.457], [1.484, 0.776, 11.974], [2.632, 8.418, 14.055], [4.533, 10.278, 16.754], [2.822, 1.116, 16.052], [1.7, 4.493, 18.17], [4.596, 9.969, 18.883]]}, "structure_after_r2SCAN": {"cell_angstrom": [10.5, 10.5, 29.0], "elements": "O O Si O O O O O O Si Si Si Si O O Si O Si O O O Si Si O O Si O O Si O O O O Si O Si Si O O Si O O O O O O O O Si O O O Si O O O O Si Si Si Si O Si Si O O O O O Si O O Hf O O Hf O Hf Hf O O O Hf Hf O O Hf O Hf O Hf O O O Hf O Hf O O O O O Hf O O O O O O O O O O O O O O O O Hf O O Hf Hf O O O Hf O O Hf Hf O O O Hf O O Hf Hf O Hf Hf Hf O O Tm O O Tm O O O O Tm Po O O Po Tm Tm Tm O O O", "tags": "110010010100100011101110111010101001111001101001011001010110000100111010212121212121211122222212111112212222111211112111111211222211222212212122111111111111111111111", "positions_angstrom": [[1.165, 9.364, 14.915], [4.295, 8.705, 9.73], [0.344, 5.976, 6.061], [9.718, 9.804, 5.25], [8.353, 7.233, 17.259], [4.152, 6.838, 7.748], [7.251, 0.693, 5.134], [10.06, 0.755, 12.455], [0.529, 8.757, 7.369], [6.288, 1.01, 10.685], [0.458, 9.596, 8.741], [3.5, 6.407, 6.321], [7.809, 4.251, 12.796], [6.832, 5.11, 6.611], [0.654, 3.058, 7.793], [5.507, 4.121, 6.48], [6.798, 10.427, 9.588], [9.026, 8.587, 11.064], [7.779, 5.678, 8.908], [6.113, 8.684, 7.754], [3.012, 2.211, 8.564], [4.282, 3.031, 9.187], [7.287, 5.98, 10.389], [4.323, 5.068, 5.864], [10.251, 8.056, 12.046], [2.915, 8.399, 10.546], [3.79, 4.276, 10.131], [5.189, 3.599, 7.988], [1.386, 2.03, 8.82], [5.562, 2.706, 5.608], [7.933, 4.785, 11.278], [8.28, 10.356, 7.338], [8.152, 9.633, 11.912], [6.818, 10.139, 8.021], [4.544, 0.043, 5.218], [4.777, 6.48, 16.566], [3.048, 2.187, 14.706], [1.133, 1.391, 18.038], [9.672, 9.205, 9.695], [5.759, 1.071, 5.771], [3.595, 9.379, 7.368], [7.994, 5.598, 13.738], [5.49, 0.296, 11.897], [9.48, 6.137, 6.991], [5.275, 2.1, 10.065], [8.721, 3.647, 7.342], [3.735, 7.748, 5.359], [1.708, 9.126, 9.706], [0.486, 8.895, 5.734], [1.246, 2.079, 10.401], [8.015, 7.358, 10.811], [1.92, 6.02, 6.539], [4.563, 8.34, 8.172], [7.683, 1.622, 11.304], [1.916, 9.595, 5.29], [4.133, 5.459, 12.563], [0.292, 7.362, 5.165], [4.156, 5.627, 10.963], [9.538, 3.276, 14.804], [8.717, 0.44, 5.866], [3.476, 9.358, 5.74], [0.119, 4.393, 5.583], [10.071, 3.192, 6.577], [8.489, 0.671, 12.385], [9.642, 1.796, 5.864], [0.574, 0.648, 8.365], [4.579, 5.382, 17.716], [2.713, 9.091, 12.006], [4.65, 2.123, 14.359], [8.234, 5.179, 7.478], [7.708, 0.857, 13.816], [5.866, 0.78, 7.367], [6.57, 5.912, 22.135], [8.266, 1.517, 18.334], [4.821, 7.026, 21.844], [5.655, 0.427, 13.85], [6.568, 4.539, 23.608], [4.865, 1.491, 19.357], [1.322, 3.248, 23.236], [5.943, 5.885, 15.597], [3.072, 4.54, 23.606], [6.601, 0.572, 20.1], [8.321, 8.499, 23.231], [1.341, 10.026, 19.386], [1.323, 9.754, 21.649], [3.444, 6.521, 15.618], [8.288, 3.252, 19.422], [10.192, 3.207, 19.849], [3.069, 5.912, 22.133], [3.07, 9.789, 23.607], [10.071, 0.666, 22.131], [10.07, 4.542, 23.608], [3.071, 2.098, 23.662], [6.571, 7.348, 23.66], [1.44, 6.422, 19.172], [1.322, 4.503, 21.652], [1.514, 2.875, 19.228], [8.239, 4.853, 18.269], [10.392, 4.591, 15.295], [2.276, 8.21, 19.446], [0.951, 6.789, 17.201], [8.319, 4.504, 21.653], [8.321, 3.248, 23.235], [1.442, 6.441, 14.194], [10.071, 2.1, 23.66], [3.07, 7.348, 23.658], [4.821, 1.777, 21.845], [10.071, 7.351, 23.659], [6.327, 0.033, 15.769], [10.108, 6.174, 19.977], [5.02, 1.668, 17.494], [8.319, 9.753, 21.647], [4.973, 7.939, 17.282], [10.109, 0.397, 20.078], [1.223, 9.451, 17.451], [7.021, 8.519, 19.328], [8.32, 7.028, 21.844], [2.828, 0.761, 20.014], [6.219, 3.162, 19.647], [0.859, 0.447, 16.12], [6.455, 6.03, 19.989], [3.178, 5.823, 20.035], [10.056, 8.295, 16.744], [6.57, 0.663, 22.135], [4.289, 9.595, 14.488], [2.176, 1.805, 13.447], [10.07, 9.792, 23.601], [1.322, 8.499, 23.232], [4.82, 9.75, 21.65], [1.322, 1.78, 21.844], [4.855, 4.644, 19.53], [8.335, 10.208, 19.442], [4.822, 4.501, 21.65], [6.571, 2.098, 23.661], [6.571, 9.79, 23.606], [4.821, 8.496, 23.234], [3.55, 3.131, 19.544], [8.32, 1.779, 21.844], [3.07, 0.663, 22.136], [1.72, 5.294, 15.983], [1.32, 7.028, 21.843], [8.301, 6.781, 19.187], [10.07, 5.914, 22.136], [4.822, 3.247, 23.233], [9.459, 7.266, 15.009], [9.385, 10.15, 16.491], [8.066, 5.587, 15.966], [9.188, 3.416, 13.212], [2.884, 3.765, 15.171], [4.894, 4.468, 14.174], [10.182, 1.899, 15.287], [8.143, 3.38, 15.656], [2.986, 6.768, 10.662], [5.677, 6.097, 10.516], [7.993, 1.206, 16.138], [4.954, 8.214, 19.465], [6.43, 3.576, 13.137], [9.607, 8.587, 18.906], [10.088, 6.404, 13.298], [1.485, 0.664, 11.88], [2.697, 8.262, 14.021], [4.466, 10.294, 16.622], [2.774, 1.137, 15.907], [1.627, 4.507, 17.994], [4.568, 9.992, 18.743]]}, "notes_on_the_results": {"known_limit": "Where our DFT code holds a lanthanide's 4f shell in the core, it uses pslibrary's PAW files with an added f projector. That projector was set by agreement with VASP, so a repeat in VASP isn't wholly independent. "}, "run_times": ["melt and quench of 2 cells with the learned potential PET-MAD, 64 runs (165 atoms): 2,279 to 7,648 s each on 4 vCPUs (AMD EPYC, Intel Xeon).", "r²SCAN relaxation in our DFT code, 127 runs (165 atoms): 363 to 1,879 s each on 16 vCPUs (AMD EPYC, Intel Xeon).", "HSE06 single point in our DFT code, 4 runs (165 atoms): 775 to 1,304 s each on 16 vCPUs (AMD EPYC, Intel Xeon)."]}